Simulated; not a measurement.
{"material": "amorphous Hf₀.₈Al₀.₂O₁.₉ on GaN", "family": "amorphous insulators on GaN and silicon carbide", "design": {"channel": "GaN", "host": "Hf", "guest": "Al", "share": 0.2, "nitrogen": 0}, "what": "one periodic stack of amorphous Hf₀.₈Al₀.₂O₁.₉ and GaN(0001), with two interfaces", "formula": "Al8Ga120Hf32H18N120O85", "method": "Quenched from the melt with the learned potential PET-MAD, and partly relaxed in r²SCAN with the channel's inner planes held. The barriers use this stack's line-up, HSE06 edges for the channel, and dielectric-dependent PBE0 edges for the vibrating glass. The channel is two mirrored halves, whose backs are capped with hydrogen and face each other across a gap.", "check_against_measurements": {"summary": "Barriers for holes were compared with 18 photoemission values from three groups, mostly of simple oxides on GaN. A change of insulator within one group's values was 0.63 eV off, against 1.03 eV for predicting no change, but among the metal oxides alone it was hardly better than predicting no change. Barriers for electrons failed the same check (1.6 eV off, no better than no change), and oxynitrides, the interface's own dipole and the other properties are unchecked.", "properties": {"barrier for holes": {"bar": "missed, with an error in a change of 0.63 eV, where 0.5 was allowed and predicting no change gives 1.03", "least_change_taken_as_resolved": "0.65 eV"}}, "failed": {"barrier for electrons": "an error in a change of 1.63 eV, against a bar of 0.50 and 1.60 for predicting no change"}}, "known_limit": "Against 12 measured cases on GaN and SiC, ten of this method's conduction edges were within about 0.8 eV, as often high as low. MgO's was about 3 eV too low, and that of an oxide of Al and Ti 1.5 eV too high. So a change in the barrier for electrons between insulators was no better than predicting none.", "caveats": ["By our own rule, a cell is partly crystallised if its cations' strongest Bragg peak is over half a perfect crystal's. Glassy ones have 0.15 to 0.4 of it, and some lie between.", "The hybrid's gaps of these glasses can miss those of real films by about 2 eV either way. Silica's is 9.9 eV against a measured 8.9 (Afanas'ev and Stesmans, 2000), and MgO's barriers on GaN are 2.3 eV for holes and 0.1 for electrons, against a measured 1.2 and 2.8 (Supardan and colleagues, 2019)."], "against_photoemission": "This very pair wasn't compared. In the check's HfO₂ on GaN, the barrier for holes is 0.31 eV above the median of 2 series of measurements (whose values span 1.3 eV). This design may miss by another amount.", "quench_ps": 13.8, "partly_crystallised": false, "strongest_bragg_peak_of_the_cations": 0.261, "barriers_ev": {"electrons": 2.645, "holes": 0.591}, "r2scan_gap_at_one_k_point_ev": 1.92, "largest_force_left_ev_angstrom": 0.145, "structure_from_learned_potential": {"lattice_angstrom": [[9.567, 5.524, 0.0], [-9.567, 5.524, 0.0], [0.0, 0.0, 46.887]], "sites_fractional": [["Ga", 0.9982, 0.4983, 0.5995], ["Ga", 0.1688, 0.8381, 0.5978], ["Ga", 0.0041, 0.0039, 0.5966], ["Ga", 0.1648, 0.3335, 0.5976], ["Ga", 0.3351, 0.6705, 0.5915], ["Ga", 0.3348, 0.1731, 0.5968], ["Ga", 0.5088, 0.5085, 0.5977], ["Ga", 0.6702, 0.8373, 0.5979], ["Ga", 0.5008, 0.0081, 0.5996], ["Ga", 0.6716, 0.3376, 0.5979], ["Ga", 0.8389, 0.6718, 0.5996], ["Ga", 0.8303, 0.1671, 0.6001], ["N", 0.1657, 0.6661, 0.5851], ["N", 0.3349, 0.0053, 0.5847], ["N", 0.1691, 0.1718, 0.5831], ["N", 0.3361, 0.5023, 0.5856], ["N", 0.5017, 0.8393, 0.5851], ["N", 0.5043, 0.3387, 0.5843], ["N", 0.6736, 0.6724, 0.5841], ["N", 0.8359, 0.005, 0.5852], ["N", 0.6689, 0.1702, 0.5846], ["N", 0.8373, 0.5059, 0.5851], ["N", 0.0006, 0.8349, 0.5839], ["N", 0.9981, 0.3334, 0.585], ["Ga", 0.1643, 0.6661, 0.5425], ["Ga", 0.3338, 0.0009, 0.5431], ["Ga", 0.167, 0.167, 0.5422], ["Ga", 0.3337, 0.4984, 0.5424], ["Ga", 0.5022, 0.8362, 0.5425], ["Ga", 0.5009, 0.3338, 0.5429], ["Ga", 0.6685, 0.6675, 0.5429], ["Ga", 0.8341, 0.0015, 0.5433], ["Ga", 0.6676, 0.1674, 0.5432], ["Ga", 0.8337, 0.5011, 0.5433], ["Ga", 0.9992, 0.8329, 0.5428], ["Ga", 0.9988, 0.3328, 0.5434], ["N", 0.0, 0.5, 0.5294], ["N", 0.1667, 0.8333, 0.5294], ["N", 0.0, 0.0, 0.5294], ["N", 0.1667, 0.3333, 0.5294], ["N", 0.3333, 0.6667, 0.5294], ["N", 0.3333, 0.1667, 0.5294], ["N", 0.5, 0.5, 0.5294], ["N", 0.6667, 0.8333, 0.5294], ["N", 0.5, 0.0, 0.5294], ["N", 0.6667, 0.3333, 0.5294], ["N", 0.8333, 0.6667, 0.5294], ["N", 0.8333, 0.1667, 0.5294], ["Ga", 0.0, 0.5, 0.4876], ["Ga", 0.1667, 0.8333, 0.4876], ["Ga", 0.0, 0.0, 0.4876], ["Ga", 0.1667, 0.3333, 0.4876], ["Ga", 0.3333, 0.6667, 0.4876], ["Ga", 0.3333, 0.1667, 0.4876], ["Ga", 0.5, 0.5, 0.4876], ["Ga", 0.6667, 0.8333, 0.4876], ["Ga", 0.5, 0.0, 0.4876], ["Ga", 0.6667, 0.3333, 0.4876], ["Ga", 0.8333, 0.6667, 0.4876], ["Ga", 0.8333, 0.1667, 0.4876], ["N", 0.1667, 0.6667, 0.474], ["N", 0.3333, 1.0, 0.474], ["N", 0.1667, 0.1667, 0.474], ["N", 0.3333, 0.5, 0.474], ["N", 0.5, 0.8333, 0.474], ["N", 0.5, 0.3333, 0.474], ["N", 0.6667, 0.6667, 0.474], ["N", 0.8333, 1.0, 0.474], ["N", 0.6667, 0.1667, 0.474], ["N", 0.8333, 0.5, 0.474], ["N", 0.0, 0.8333, 0.474], ["N", 1.0, 0.3333, 0.474], ["Ga", 0.1667, 0.6667, 0.4322], ["Ga", 0.3333, 1.0, 0.4322], ["Ga", 0.1667, 0.1667, 0.4322], ["Ga", 0.3333, 0.5, 0.4322], ["Ga", 0.5, 0.8333, 0.4322], ["Ga", 0.5, 0.3333, 0.4322], ["Ga", 0.6667, 0.6667, 0.4322], ["Ga", 0.8333, 1.0, 0.4322], ["Ga", 0.6667, 0.1667, 0.4322], ["Ga", 0.8333, 0.5, 0.4322], ["Ga", 0.0, 0.8333, 0.4322], ["Ga", 1.0, 0.3333, 0.4322], ["N", 0.0, 0.5, 0.4186], ["N", 0.1667, 0.8333, 0.4186], ["N", 0.0, 0.0, 0.4186], ["N", 0.1667, 0.3333, 0.4186], ["N", 0.3333, 0.6667, 0.4186], ["N", 0.3333, 0.1667, 0.4186], ["N", 0.5, 0.5, 0.4186], ["N", 0.6667, 0.8333, 0.4186], ["N", 0.5, 0.0, 0.4186], ["N", 0.6667, 0.3333, 0.4186], ["N", 0.8333, 0.6667, 0.4186], ["N", 0.8333, 0.1667, 0.4186], ["Ga", 0.0, 0.5, 0.3768], ["Ga", 0.1667, 0.8333, 0.3768], ["Ga", 0.0, 0.0, 0.3768], ["Ga", 0.1667, 0.3333, 0.3768], ["Ga", 0.3333, 0.6667, 0.3768], ["Ga", 0.3333, 0.1667, 0.3768], ["Ga", 0.5, 0.5, 0.3768], ["Ga", 0.6667, 0.8333, 0.3768], ["Ga", 0.5, 0.0, 0.3768], ["Ga", 0.6667, 0.3333, 0.3768], ["Ga", 0.8333, 0.6667, 0.3768], ["Ga", 0.8333, 0.1667, 0.3768], ["N", 0.1667, 0.6667, 0.3632], ["N", 0.3333, 1.0, 0.3632], ["N", 0.1667, 0.1667, 0.3632], ["N", 0.3333, 0.5, 0.3632], ["N", 0.5, 0.8333, 0.3632], ["N", 0.5, 0.3333, 0.3632], ["N", 0.6667, 0.6667, 0.3632], ["N", 0.8333, 1.0, 0.3632], ["N", 0.6667, 0.1667, 0.3632], ["N", 0.8333, 0.5, 0.3632], ["N", 0.0, 0.8333, 0.3632], ["N", 1.0, 0.3333, 0.3632], ["H", 0.3333, 1.0, 0.3414], ["H", 0.1667, 0.1667, 0.3414], ["H", 0.3333, 0.5, 0.3414], ["H", 0.5, 0.8333, 0.3414], ["H", 0.6667, 0.6667, 0.3414], ["H", 0.6667, 0.1667, 0.3414], ["H", 0.8333, 0.5, 0.3414], ["H", 0.0, 0.8333, 0.3414], ["H", 1.0, 0.3333, 0.3414], ["Ga", 0.0011, 0.4934, 0.0024], ["Ga", 0.1594, 0.8242, 0.0002], ["Ga", 0.0006, 0.9936, 0.0021], ["Ga", 0.1591, 0.3221, 0.9983], ["Ga", 0.3321, 0.6607, 0.9981], ["Ga", 0.3346, 0.1588, 0.999], ["Ga", 0.4964, 0.4872, 0.9994], ["Ga", 0.6634, 0.821, 0.0002], ["Ga", 0.495, 0.9904, 0.0005], ["Ga", 0.6664, 0.3273, 0.0024], ["Ga", 0.829, 0.6617, 0.9989], ["Ga", 0.8296, 0.1581, 0.0025], ["N", 0.1684, 0.6625, 0.0134], ["N", 0.328, 0.9905, 0.0136], ["N", 0.1698, 0.1618, 0.0135], ["N", 0.3292, 0.4921, 0.0113], ["N", 0.498, 0.8246, 0.0135], ["N", 0.4975, 0.3244, 0.0143], ["N", 0.6618, 0.6555, 0.0138], ["N", 0.8291, 0.9895, 0.0139], ["N", 0.661, 0.1567, 0.0145], ["N", 0.8342, 0.4984, 0.0136], ["N", 0.995, 0.8241, 0.0143], ["N", 0.9972, 0.3253, 0.0152], ["Ga", 0.168, 0.6669, 0.0553], ["Ga", 0.3327, 0.9993, 0.0552], ["Ga", 0.168, 0.1669, 0.0551], ["Ga", 0.3328, 0.4991, 0.0542], ["Ga", 0.4997, 0.8319, 0.0552], ["Ga", 0.4991, 0.3322, 0.0556], ["Ga", 0.6663, 0.6651, 0.0552], ["Ga", 0.8325, 0.9982, 0.0556], ["Ga", 0.6657, 0.1651, 0.0559], ["Ga", 0.8337, 0.5008, 0.0555], ["Ga", 0.9993, 0.8316, 0.0557], ["Ga", 0.0004, 0.3324, 0.056], ["N", 0.0, 0.5, 0.069], ["N", 0.1667, 0.8333, 0.069], ["N", 0.0, 0.0, 0.069], ["N", 0.1667, 0.3333, 0.069], ["N", 0.3333, 0.6667, 0.069], ["N", 0.3333, 0.1667, 0.069], ["N", 0.5, 0.5, 0.069], ["N", 0.6667, 0.8333, 0.069], ["N", 0.5, 0.0, 0.069], ["N", 0.6667, 0.3333, 0.069], ["N", 0.8333, 0.6667, 0.069], ["N", 0.8333, 0.1667, 0.069], ["Ga", 0.0, 0.5, 0.1108], ["Ga", 0.1667, 0.8333, 0.1108], ["Ga", 0.0, 0.0, 0.1108], ["Ga", 0.1667, 0.3333, 0.1108], ["Ga", 0.3333, 0.6667, 0.1108], ["Ga", 0.3333, 0.1667, 0.1108], ["Ga", 0.5, 0.5, 0.1108], ["Ga", 0.6667, 0.8333, 0.1108], ["Ga", 0.5, 0.0, 0.1108], ["Ga", 0.6667, 0.3333, 0.1108], ["Ga", 0.8333, 0.6667, 0.1108], ["Ga", 0.8333, 0.1667, 0.1108], ["N", 0.1667, 0.6667, 0.1244], ["N", 0.3333, 1.0, 0.1244], ["N", 0.1667, 0.1667, 0.1244], ["N", 0.3333, 0.5, 0.1244], ["N", 0.5, 0.8333, 0.1244], ["N", 0.5, 0.3333, 0.1244], ["N", 0.6667, 0.6667, 0.1244], ["N", 0.8333, 1.0, 0.1244], ["N", 0.6667, 0.1667, 0.1244], ["N", 0.8333, 0.5, 0.1244], ["N", 0.0, 0.8333, 0.1244], ["N", 1.0, 0.3333, 0.1244], ["Ga", 0.1667, 0.6667, 0.1662], ["Ga", 0.3333, 1.0, 0.1662], ["Ga", 0.1667, 0.1667, 0.1662], ["Ga", 0.3333, 0.5, 0.1662], ["Ga", 0.5, 0.8333, 0.1662], ["Ga", 0.5, 0.3333, 0.1662], ["Ga", 0.6667, 0.6667, 0.1662], ["Ga", 0.8333, 1.0, 0.1662], ["Ga", 0.6667, 0.1667, 0.1662], ["Ga", 0.8333, 0.5, 0.1662], ["Ga", 0.0, 0.8333, 0.1662], ["Ga", 1.0, 0.3333, 0.1662], ["N", 0.0, 0.5, 0.1798], ["N", 0.1667, 0.8333, 0.1798], ["N", 0.0, 0.0, 0.1798], ["N", 0.1667, 0.3333, 0.1798], ["N", 0.3333, 0.6667, 0.1798], ["N", 0.3333, 0.1667, 0.1798], ["N", 0.5, 0.5, 0.1798], ["N", 0.6667, 0.8333, 0.1798], ["N", 0.5, 0.0, 0.1798], ["N", 0.6667, 0.3333, 0.1798], ["N", 0.8333, 0.6667, 0.1798], ["N", 0.8333, 0.1667, 0.1798], ["Ga", 0.0, 0.5, 0.2216], ["Ga", 0.1667, 0.8333, 0.2216], ["Ga", 0.0, 0.0, 0.2216], ["Ga", 0.1667, 0.3333, 0.2216], ["Ga", 0.3333, 0.6667, 0.2216], ["Ga", 0.3333, 0.1667, 0.2216], ["Ga", 0.5, 0.5, 0.2216], ["Ga", 0.6667, 0.8333, 0.2216], ["Ga", 0.5, 0.0, 0.2216], ["Ga", 0.6667, 0.3333, 0.2216], ["Ga", 0.8333, 0.6667, 0.2216], ["Ga", 0.8333, 0.1667, 0.2216], ["N", 0.1667, 0.6667, 0.2352], ["N", 0.3333, 1.0, 0.2352], ["N", 0.1667, 0.1667, 0.2352], ["N", 0.3333, 0.5, 0.2352], ["N", 0.5, 0.8333, 0.2352], ["N", 0.5, 0.3333, 0.2352], ["N", 0.6667, 0.6667, 0.2352], ["N", 0.8333, 1.0, 0.2352], ["N", 0.6667, 0.1667, 0.2352], ["N", 0.8333, 0.5, 0.2352], ["N", 0.0, 0.8333, 0.2352], ["N", 1.0, 0.3333, 0.2352], ["H", 0.3333, 1.0, 0.257], ["H", 0.1667, 0.1667, 0.257], ["H", 0.3333, 0.5, 0.257], ["H", 0.5, 0.8333, 0.257], ["H", 0.6667, 0.6667, 0.257], ["H", 0.6667, 0.1667, 0.257], ["H", 0.8333, 0.5, 0.257], ["H", 0.0, 0.8333, 0.257], ["H", 1.0, 0.3333, 0.257], ["Hf", 0.516, 0.3581, 0.657], ["O", 0.1814, 0.8198, 0.7453], ["O", 0.3422, 0.8412, 0.7998], ["O", 0.4951, 0.1307, 0.801], ["Hf", 0.6683, 0.1489, 0.7805], ["O", 0.9174, 0.9587, 0.8058], ["O", 0.1826, 0.9311, 0.8637], ["O", 0.6857, 0.3252, 0.9636], ["O", 0.7485, 0.3428, 0.8057], ["O", 0.2062, 0.0051, 0.8034], ["O", 0.9291, 0.2604, 0.7635], ["Al", 0.172, 0.1702, 0.6533], ["O", 0.2834, 0.3487, 0.8648], ["O", 0.9531, 0.7202, 0.8974], ["Hf", 0.1573, 0.5927, 0.9305], ["O", 0.1684, 0.9914, 0.9169], ["Al", 0.3399, 0.1596, 0.7033], ["O", 0.816, 0.164, 0.6405], ["Hf", 0.1264, 0.6639, 0.7189], ["O", 0.4674, 0.9477, 0.9616], ["O", 0.1607, 0.8296, 0.6357], ["O", 0.5719, 0.4689, 0.7407], ["O", 0.4045, 0.3088, 0.9035], ["Al", 0.9316, 0.0441, 0.7012], ["O", 0.5315, 0.0712, 0.8538], ["Hf", 0.5281, 0.3065, 0.9336], ["O", 0.776, 0.3166, 0.6847], ["O", 0.1439, 0.3106, 0.6367], ["O", 0.0819, 0.5057, 0.7471], ["O", 0.1195, 0.284, 0.9607], ["Hf", 0.4359, 0.5061, 0.7227], ["O", 0.4868, 0.7112, 0.7364], ["Hf", 0.9109, 0.0711, 0.7714], ["O", 0.8638, 0.1652, 0.7004], ["Hf", 0.806, 0.5034, 0.8876], ["Hf", 0.8755, 0.5163, 0.6691], ["O", 0.8295, 0.1578, 0.9632], ["O", 0.6996, 0.9651, 0.766], ["O", 0.2601, 0.3996, 0.7416], ["Hf", 0.695, 0.7123, 0.6634], ["O", 0.0467, 0.0152, 0.6347], ["O", 0.0702, 0.1814, 0.681], ["O", 0.7554, 0.3187, 0.8618], ["Hf", 0.6476, 0.1136, 0.8897], ["O", 0.9713, 0.5853, 0.8562], ["O", 0.3469, 0.5996, 0.7851], ["Hf", 0.7454, 0.9303, 0.8292], ["O", 0.6162, 0.4524, 0.8577], ["O", 0.9654, 0.0241, 0.7361], ["O", 0.514, 0.2045, 0.6891], ["Hf", 0.9881, 0.2985, 0.664], ["O", 0.7766, 0.1109, 0.81], ["Al", 0.6394, 0.6244, 0.9422], ["O", 0.3354, 0.6741, 0.9565], ["O", 0.7319, 0.0102, 0.8675], ["Hf", 0.9752, 0.1268, 0.939], ["O", 0.0226, 0.7034, 0.6863], ["Hf", 0.4923, 0.815, 0.7722], ["Hf", 0.9051, 0.3403, 0.7259], ["Hf", 0.2348, 0.1304, 0.8796], ["O", 0.1873, 0.4814, 0.9035], ["O", 0.8154, 0.6852, 0.9591], ["O", 0.9981, 0.9863, 0.9632], ["O", 0.693, 0.3024, 0.9115], ["Hf", 0.9832, 0.8323, 0.9338], ["O", 0.0879, 0.11, 0.8514], ["Hf", 0.3095, 0.9865, 0.7671], ["O", 0.7035, 0.2593, 0.7429], ["O", 0.6742, 0.3527, 0.6373], ["O", 0.2036, 0.0491, 0.6801], ["O", 0.3877, 0.3399, 0.6929], ["Hf", 0.477, 0.4937, 0.8781], ["O", 0.2999, 0.7203, 0.7003], ["Hf", 0.655, 0.3797, 0.7188], ["O", 0.5227, 0.6534, 0.6876], ["Hf", 0.3281, 0.6646, 0.826], ["O", 0.1116, 0.216, 0.7913], ["O", 0.974, 0.2968, 0.8493], ["O", 0.4898, 0.9868, 0.7574], ["O", 0.5546, 0.8106, 0.8132], ["O", 0.3377, 0.2221, 0.6356], ["O", 0.9773, 0.4681, 0.6385], ["Al", 0.1011, 0.081, 0.8152], ["O", 0.623, 0.7754, 0.961], ["Al", 0.1138, 0.7522, 0.8751], ["O", 0.2191, 0.7715, 0.9092], ["O", 0.5791, 0.9215, 0.9131], ["Al", 0.4766, 0.7783, 0.7019], ["O", 0.5428, 0.5288, 0.6367], ["O", 0.8697, 0.2039, 0.9107], ["O", 0.6699, 0.5165, 0.9155], ["Hf", 0.3313, 0.9673, 0.8337], ["O", 0.0387, 0.4577, 0.6915], ["O", 0.8561, 0.6827, 0.641], ["Hf", 0.6393, 0.1122, 0.6692], ["O", 0.5542, 0.657, 0.9107], ["O", 0.4639, 0.0965, 0.9098], ["Al", 0.5057, 0.8231, 0.9453], ["Hf", 0.1613, 0.4172, 0.7752], ["O", 0.8694, 0.8779, 0.6825], ["O", 0.4205, 0.6092, 0.8546], ["Hf", 0.9267, 0.4197, 0.8307], ["Hf", 0.6991, 0.8448, 0.8928], ["O", 0.1008, 0.1741, 0.9054], ["O", 0.9513, 0.4947, 0.9133], ["O", 0.8639, 0.5073, 0.72], ["O", 0.5125, 0.0345, 0.6374], ["O", 0.5199, 0.4677, 0.9606], ["Hf", 0.5851, 0.2705, 0.8366], ["O", 0.6843, 0.5111, 0.6823], ["O", 0.0149, 0.482, 0.9633], ["O", 0.7301, 0.7793, 0.8567], ["O", 0.3739, 0.149, 0.9602], ["O", 0.6705, 0.8253, 0.6361], ["Hf", 0.101, 0.3119, 0.8788], ["Hf", 0.8444, 0.3282, 0.9408], ["O", 0.1217, 0.5058, 0.8127], ["O", 0.8629, 0.9123, 0.9176], ["O", 0.1361, 0.8161, 0.9604], ["O", 0.2555, 0.7632, 0.8512], ["Hf", 0.3159, 0.9649, 0.9356], ["Hf", 0.0521, 0.8678, 0.6623], ["O", 0.3408, 0.1298, 0.7389], ["O", 0.5878, 0.9467, 0.6911], ["O", 0.3778, 0.1757, 0.8469]]}, "structure_after_r2scan": {"lattice_angstrom": [[9.567, 5.524, 0.0], [-9.567, 5.524, 0.0], [0.0, 0.0, 46.887]], "sites_fractional": [["Ga", 0.9983, 0.4996, 0.5997], ["Ga", 0.1694, 0.8397, 0.5982], ["Ga", 0.005, 0.0056, 0.5969], ["Ga", 0.1652, 0.3351, 0.5979], ["Ga", 0.3356, 0.672, 0.5922], ["Ga", 0.3354, 0.1751, 0.5972], ["Ga", 0.5096, 0.5101, 0.5979], ["Ga", 0.671, 0.8388, 0.5981], ["Ga", 0.5015, 0.0097, 0.5999], ["Ga", 0.6713, 0.3383, 0.5982], ["Ga", 0.8394, 0.6735, 0.6], ["Ga", 0.8309, 0.1688, 0.6004], ["N", 0.1661, 0.6676, 0.5852], ["N", 0.3355, 0.0071, 0.5848], ["N", 0.1699, 0.1735, 0.5832], ["N", 0.3367, 0.5039, 0.5856], ["N", 0.5022, 0.8405, 0.5853], ["N", 0.5047, 0.3403, 0.5843], ["N", 0.6744, 0.674, 0.5841], ["N", 0.8368, 0.0069, 0.5852], ["N", 0.6696, 0.1715, 0.5846], ["N", 0.8373, 0.5071, 0.5852], ["N", 0.0014, 0.8366, 0.5841], ["N", 0.9985, 0.3348, 0.585], ["Ga", 0.1644, 0.6663, 0.5428], ["Ga", 0.334, 0.0012, 0.5433], ["Ga", 0.1671, 0.1672, 0.5424], ["Ga", 0.3337, 0.4986, 0.5427], ["Ga", 0.5022, 0.8364, 0.5428], ["Ga", 0.501, 0.3339, 0.543], ["Ga", 0.6688, 0.6678, 0.5431], ["Ga", 0.8343, 0.0019, 0.5435], ["Ga", 0.6677, 0.1676, 0.5434], ["Ga", 0.8337, 0.5014, 0.5436], ["Ga", 0.9992, 0.8331, 0.5431], ["Ga", 0.9987, 0.3328, 0.5436], ["N", 0.0, 0.5, 0.5294], ["N", 0.1667, 0.8333, 0.5294], ["N", 0.0, 0.0, 0.5294], ["N", 0.1667, 0.3333, 0.5294], ["N", 0.3333, 0.6667, 0.5294], ["N", 0.3333, 0.1667, 0.5294], ["N", 0.5, 0.5, 0.5294], ["N", 0.6667, 0.8333, 0.5294], ["N", 0.5, 0.0, 0.5294], ["N", 0.6667, 0.3333, 0.5294], ["N", 0.8333, 0.6667, 0.5294], ["N", 0.8333, 0.1667, 0.5294], ["Ga", 0.0, 0.5, 0.4876], ["Ga", 0.1667, 0.8333, 0.4876], ["Ga", 0.0, 0.0, 0.4876], ["Ga", 0.1667, 0.3333, 0.4876], ["Ga", 0.3333, 0.6667, 0.4876], ["Ga", 0.3333, 0.1667, 0.4876], ["Ga", 0.5, 0.5, 0.4876], ["Ga", 0.6667, 0.8333, 0.4876], ["Ga", 0.5, 0.0, 0.4876], ["Ga", 0.6667, 0.3333, 0.4876], ["Ga", 0.8333, 0.6667, 0.4876], ["Ga", 0.8333, 0.1667, 0.4876], ["N", 0.1667, 0.6667, 0.474], ["N", 0.3333, 1.0, 0.474], ["N", 0.1667, 0.1667, 0.474], ["N", 0.3333, 0.5, 0.474], ["N", 0.5, 0.8333, 0.474], ["N", 0.5, 0.3333, 0.474], ["N", 0.6667, 0.6667, 0.474], ["N", 0.8333, 1.0, 0.474], ["N", 0.6667, 0.1667, 0.474], ["N", 0.8333, 0.5, 0.474], ["N", 0.0, 0.8333, 0.474], ["N", 1.0, 0.3333, 0.474], ["Ga", 0.1667, 0.6667, 0.4322], ["Ga", 0.3333, 1.0, 0.4322], ["Ga", 0.1667, 0.1667, 0.4322], ["Ga", 0.3333, 0.5, 0.4322], ["Ga", 0.5, 0.8333, 0.4322], ["Ga", 0.5, 0.3333, 0.4322], ["Ga", 0.6667, 0.6667, 0.4322], ["Ga", 0.8333, 1.0, 0.4322], ["Ga", 0.6667, 0.1667, 0.4322], ["Ga", 0.8333, 0.5, 0.4322], ["Ga", 0.0, 0.8333, 0.4322], ["Ga", 1.0, 0.3333, 0.4322], ["N", 0.0, 0.5, 0.4186], ["N", 0.1667, 0.8333, 0.4186], ["N", 0.0, 0.0, 0.4186], ["N", 0.1667, 0.3333, 0.4186], ["N", 0.3333, 0.6667, 0.4186], ["N", 0.3333, 0.1667, 0.4186], ["N", 0.5, 0.5, 0.4186], ["N", 0.6667, 0.8333, 0.4186], ["N", 0.5, 0.0, 0.4186], ["N", 0.6667, 0.3333, 0.4186], ["N", 0.8333, 0.6667, 0.4186], ["N", 0.8333, 0.1667, 0.4186], ["Ga", 0.0, 0.5, 0.3768], ["Ga", 0.1667, 0.8333, 0.3768], ["Ga", 0.0, 0.0, 0.3768], ["Ga", 0.1667, 0.3333, 0.3768], ["Ga", 0.3333, 0.6667, 0.3768], ["Ga", 0.3333, 0.1667, 0.3768], ["Ga", 0.5, 0.5, 0.3768], ["Ga", 0.6667, 0.8333, 0.3768], ["Ga", 0.5, 0.0, 0.3768], ["Ga", 0.6667, 0.3333, 0.3768], ["Ga", 0.8333, 0.6667, 0.3768], ["Ga", 0.8333, 0.1667, 0.3768], ["N", 0.1667, 0.6667, 0.3632], ["N", 0.3333, 1.0, 0.3632], ["N", 0.1667, 0.1667, 0.3632], ["N", 0.3333, 0.5, 0.3632], ["N", 0.5, 0.8333, 0.3632], ["N", 0.5, 0.3333, 0.3632], ["N", 0.6667, 0.6667, 0.3632], ["N", 0.8333, 1.0, 0.3632], ["N", 0.6667, 0.1667, 0.3632], ["N", 0.8333, 0.5, 0.3632], ["N", 0.0, 0.8333, 0.3632], ["N", 1.0, 0.3333, 0.3632], ["H", 0.3333, 1.0, 0.3414], ["H", 0.1667, 0.1667, 0.3414], ["H", 0.3333, 0.5, 0.3414], ["H", 0.5, 0.8333, 0.3414], ["H", 0.6667, 0.6667, 0.3414], ["H", 0.6667, 0.1667, 0.3414], ["H", 0.8333, 0.5, 0.3414], ["H", 0.0, 0.8333, 0.3414], ["H", 1.0, 0.3333, 0.3414], ["Ga", 0.0013, 0.4959, 0.0019], ["Ga", 0.1598, 0.8278, 0.0002], ["Ga", 0.0003, 0.9968, 0.0018], ["Ga", 0.1592, 0.3247, 0.9978], ["Ga", 0.3316, 0.6629, 0.9977], ["Ga", 0.3351, 0.1615, 0.999], ["Ga", 0.4969, 0.4907, 0.9995], ["Ga", 0.6633, 0.8243, 0.0004], ["Ga", 0.4948, 0.9921, 0.0002], ["Ga", 0.6662, 0.3297, 0.0024], ["Ga", 0.8292, 0.6649, 0.9987], ["Ga", 0.8304, 0.1617, 0.0025], ["N", 0.1684, 0.6652, 0.0132], ["N", 0.3289, 0.9932, 0.0136], ["N", 0.1699, 0.1644, 0.0133], ["N", 0.3293, 0.4947, 0.0113], ["N", 0.4971, 0.8263, 0.0136], ["N", 0.4977, 0.3273, 0.0143], ["N", 0.6624, 0.6587, 0.0139], ["N", 0.8294, 0.9926, 0.014], ["N", 0.6608, 0.1588, 0.0144], ["N", 0.8347, 0.5012, 0.0135], ["N", 0.995, 0.8273, 0.0142], ["N", 0.9983, 0.3286, 0.0152], ["Ga", 0.1679, 0.6672, 0.055], ["Ga", 0.3328, 0.9996, 0.0551], ["Ga", 0.168, 0.1673, 0.0549], ["Ga", 0.3325, 0.4994, 0.054], ["Ga", 0.4994, 0.8321, 0.0551], ["Ga", 0.499, 0.3325, 0.0555], ["Ga", 0.6664, 0.6655, 0.0552], ["Ga", 0.8325, 0.9985, 0.0555], ["Ga", 0.6654, 0.1652, 0.0557], ["Ga", 0.8339, 0.5013, 0.0552], ["Ga", 0.9991, 0.8321, 0.0555], ["Ga", 0.0006, 0.3329, 0.0559], ["N", 0.0, 0.5, 0.069], ["N", 0.1667, 0.8333, 0.069], ["N", 0.0, 0.0, 0.069], ["N", 0.1667, 0.3333, 0.069], ["N", 0.3333, 0.6667, 0.069], ["N", 0.3333, 0.1667, 0.069], ["N", 0.5, 0.5, 0.069], ["N", 0.6667, 0.8333, 0.069], ["N", 0.5, 0.0, 0.069], ["N", 0.6667, 0.3333, 0.069], ["N", 0.8333, 0.6667, 0.069], ["N", 0.8333, 0.1667, 0.069], ["Ga", 0.0, 0.5, 0.1108], ["Ga", 0.1667, 0.8333, 0.1108], ["Ga", 0.0, 0.0, 0.1108], ["Ga", 0.1667, 0.3333, 0.1108], ["Ga", 0.3333, 0.6667, 0.1108], ["Ga", 0.3333, 0.1667, 0.1108], ["Ga", 0.5, 0.5, 0.1108], ["Ga", 0.6667, 0.8333, 0.1108], ["Ga", 0.5, 0.0, 0.1108], ["Ga", 0.6667, 0.3333, 0.1108], ["Ga", 0.8333, 0.6667, 0.1108], ["Ga", 0.8333, 0.1667, 0.1108], ["N", 0.1667, 0.6667, 0.1244], ["N", 0.3333, 1.0, 0.1244], ["N", 0.1667, 0.1667, 0.1244], ["N", 0.3333, 0.5, 0.1244], ["N", 0.5, 0.8333, 0.1244], ["N", 0.5, 0.3333, 0.1244], ["N", 0.6667, 0.6667, 0.1244], ["N", 0.8333, 1.0, 0.1244], ["N", 0.6667, 0.1667, 0.1244], ["N", 0.8333, 0.5, 0.1244], ["N", 0.0, 0.8333, 0.1244], ["N", 1.0, 0.3333, 0.1244], ["Ga", 0.1667, 0.6667, 0.1662], ["Ga", 0.3333, 1.0, 0.1662], ["Ga", 0.1667, 0.1667, 0.1662], ["Ga", 0.3333, 0.5, 0.1662], ["Ga", 0.5, 0.8333, 0.1662], ["Ga", 0.5, 0.3333, 0.1662], ["Ga", 0.6667, 0.6667, 0.1662], ["Ga", 0.8333, 1.0, 0.1662], ["Ga", 0.6667, 0.1667, 0.1662], ["Ga", 0.8333, 0.5, 0.1662], ["Ga", 0.0, 0.8333, 0.1662], ["Ga", 1.0, 0.3333, 0.1662], ["N", 0.0, 0.5, 0.1798], ["N", 0.1667, 0.8333, 0.1798], ["N", 0.0, 0.0, 0.1798], ["N", 0.1667, 0.3333, 0.1798], ["N", 0.3333, 0.6667, 0.1798], ["N", 0.3333, 0.1667, 0.1798], ["N", 0.5, 0.5, 0.1798], ["N", 0.6667, 0.8333, 0.1798], ["N", 0.5, 0.0, 0.1798], ["N", 0.6667, 0.3333, 0.1798], ["N", 0.8333, 0.6667, 0.1798], ["N", 0.8333, 0.1667, 0.1798], ["Ga", 0.0, 0.5, 0.2216], ["Ga", 0.1667, 0.8333, 0.2216], ["Ga", 0.0, 0.0, 0.2216], ["Ga", 0.1667, 0.3333, 0.2216], ["Ga", 0.3333, 0.6667, 0.2216], ["Ga", 0.3333, 0.1667, 0.2216], ["Ga", 0.5, 0.5, 0.2216], ["Ga", 0.6667, 0.8333, 0.2216], ["Ga", 0.5, 0.0, 0.2216], ["Ga", 0.6667, 0.3333, 0.2216], ["Ga", 0.8333, 0.6667, 0.2216], ["Ga", 0.8333, 0.1667, 0.2216], ["N", 0.1667, 0.6667, 0.2352], ["N", 0.3333, 1.0, 0.2352], ["N", 0.1667, 0.1667, 0.2352], ["N", 0.3333, 0.5, 0.2352], ["N", 0.5, 0.8333, 0.2352], ["N", 0.5, 0.3333, 0.2352], ["N", 0.6667, 0.6667, 0.2352], ["N", 0.8333, 1.0, 0.2352], ["N", 0.6667, 0.1667, 0.2352], ["N", 0.8333, 0.5, 0.2352], ["N", 0.0, 0.8333, 0.2352], ["N", 1.0, 0.3333, 0.2352], ["H", 0.3333, 1.0, 0.257], ["H", 0.1667, 0.1667, 0.257], ["H", 0.3333, 0.5, 0.257], ["H", 0.5, 0.8333, 0.257], ["H", 0.6667, 0.6667, 0.257], ["H", 0.6667, 0.1667, 0.257], ["H", 0.8333, 0.5, 0.257], ["H", 0.0, 0.8333, 0.257], ["H", 1.0, 0.3333, 0.257], ["Hf", 0.5177, 0.3635, 0.6573], ["O", 0.1853, 0.8267, 0.7462], ["O", 0.3472, 0.851, 0.8004], ["O", 0.4959, 0.1395, 0.8007], ["Hf", 0.6703, 0.1565, 0.7808], ["O", 0.9221, 0.9678, 0.8068], ["O", 0.1844, 0.9384, 0.8643], ["O", 0.6839, 0.3313, 0.9637], ["O", 0.751, 0.3481, 0.8054], ["O", 0.2092, 0.0127, 0.8038], ["O", 0.9318, 0.266, 0.7635], ["Al", 0.174, 0.1754, 0.6536], ["O", 0.2968, 0.3618, 0.8627], ["O", 0.9535, 0.7275, 0.8975], ["Hf", 0.1548, 0.5911, 0.9294], ["O", 0.1699, 0.9997, 0.9174], ["Al", 0.3432, 0.1665, 0.7036], ["O", 0.8176, 0.1705, 0.6405], ["Hf", 0.1276, 0.6712, 0.7197], ["O", 0.4655, 0.9474, 0.9615], ["O", 0.1622, 0.8342, 0.6361], ["O", 0.5755, 0.4774, 0.7407], ["O", 0.4036, 0.3198, 0.904], ["Al", 0.9325, 0.05, 0.7015], ["O", 0.5335, 0.0796, 0.8534], ["Hf", 0.5262, 0.3138, 0.9337], ["O", 0.7781, 0.3238, 0.685], ["O", 0.1451, 0.3145, 0.6368], ["O", 0.0839, 0.5122, 0.7473], ["O", 0.1219, 0.2922, 0.9601], ["Hf", 0.4381, 0.513, 0.7229], ["O", 0.4897, 0.7165, 0.7365], ["Hf", 0.9126, 0.0773, 0.772], ["O", 0.8655, 0.1719, 0.7], ["Hf", 0.8054, 0.5114, 0.8873], ["Hf", 0.8796, 0.5233, 0.6697], ["O", 0.8329, 0.1672, 0.9636], ["O", 0.7025, 0.9672, 0.766], ["O", 0.264, 0.4077, 0.7421], ["Hf", 0.6973, 0.7175, 0.6638], ["O", 0.0488, 0.0202, 0.6348], ["O", 0.0718, 0.1861, 0.6812], ["O", 0.7548, 0.3283, 0.8616], ["Hf", 0.6467, 0.1208, 0.8897], ["O", 0.9725, 0.5928, 0.8563], ["O", 0.3477, 0.6065, 0.7855], ["Hf", 0.7459, 0.9334, 0.8295], ["O", 0.6178, 0.4611, 0.8575], ["O", 0.9663, 0.031, 0.7364], ["O", 0.5166, 0.211, 0.6891], ["Hf", 0.9899, 0.3042, 0.6644], ["O", 0.778, 0.1139, 0.8093], ["Al", 0.6401, 0.6327, 0.9424], ["O", 0.3324, 0.6748, 0.9563], ["O", 0.7287, 0.0149, 0.867], ["Hf", 0.9759, 0.1356, 0.9382], ["O", 0.0254, 0.7108, 0.6868], ["Hf", 0.4962, 0.8217, 0.7725], ["Hf", 0.9081, 0.3471, 0.7263], ["Hf", 0.2407, 0.1377, 0.8805], ["O", 0.1869, 0.4838, 0.9019], ["O", 0.8161, 0.6917, 0.9591], ["O", 0.9962, 0.9948, 0.963], ["O", 0.6897, 0.311, 0.9112], ["Hf", 0.9844, 0.8406, 0.9336], ["O", 0.0961, 0.1241, 0.8517], ["Hf", 0.3144, 0.995, 0.7678], ["O", 0.7072, 0.268, 0.7433], ["O", 0.6714, 0.3516, 0.6373], ["O", 0.2074, 0.0556, 0.6802], ["O", 0.3896, 0.3458, 0.6929], ["Hf", 0.4831, 0.5067, 0.8785], ["O", 0.3015, 0.7265, 0.7011], ["Hf", 0.6588, 0.3876, 0.7192], ["O", 0.5245, 0.6605, 0.6874], ["Hf", 0.3309, 0.6734, 0.8265], ["O", 0.1151, 0.2242, 0.7918], ["O", 0.969, 0.3004, 0.8499], ["O", 0.4936, 0.9937, 0.7576], ["O", 0.5559, 0.8134, 0.8134], ["O", 0.3394, 0.2274, 0.6357], ["O", 0.9786, 0.4724, 0.6386], ["Al", 0.1059, 0.0899, 0.8157], ["O", 0.6221, 0.7801, 0.9614], ["Al", 0.1134, 0.7584, 0.8752], ["O", 0.2164, 0.7737, 0.9096], ["O", 0.5739, 0.9267, 0.9128], ["Al", 0.4782, 0.7845, 0.7022], ["O", 0.5447, 0.5333, 0.6367], ["O", 0.8546, 0.2011, 0.9113], ["O", 0.6677, 0.527, 0.9149], ["Hf", 0.3331, 0.9743, 0.8342], ["O", 0.0403, 0.4643, 0.6915], ["O", 0.8582, 0.6875, 0.6409], ["Hf", 0.6407, 0.119, 0.6694], ["O", 0.553, 0.6692, 0.912], ["O", 0.46, 0.104, 0.9093], ["Al", 0.5024, 0.8213, 0.9444], ["Hf", 0.1643, 0.4249, 0.7758], ["O", 0.8714, 0.8837, 0.6827], ["O", 0.4238, 0.6239, 0.8562], ["Hf", 0.9272, 0.4261, 0.8311], ["Hf", 0.699, 0.8544, 0.8929], ["O", 0.1016, 0.1853, 0.9046], ["O", 0.9497, 0.4988, 0.9131], ["O", 0.8677, 0.5146, 0.7202], ["O", 0.5139, 0.0384, 0.6376], ["O", 0.5218, 0.4748, 0.9607], ["Hf", 0.585, 0.2791, 0.8363], ["O", 0.6871, 0.5174, 0.6822], ["O", 0.0137, 0.4857, 0.9629], ["O", 0.7288, 0.7837, 0.8575], ["O", 0.3755, 0.1534, 0.9604], ["O", 0.6745, 0.8304, 0.6362], ["Hf", 0.1124, 0.3186, 0.8757], ["Hf", 0.8405, 0.333, 0.9405], ["O", 0.1241, 0.51, 0.8139], ["O", 0.8643, 0.9208, 0.9173], ["O", 0.1365, 0.827, 0.9607], ["O", 0.2554, 0.7699, 0.8514], ["Hf", 0.3169, 0.9687, 0.9354], ["Hf", 0.0551, 0.8742, 0.6628], ["O", 0.3456, 0.1371, 0.7392], ["O", 0.5884, 0.9529, 0.6911], ["O", 0.3798, 0.1815, 0.8474]]}, "definitions": "The barrier for holes is the channel's valence edge less the insulator's, and that for electrons is the insulator's conduction edge less the channel's. By our own rule, the glass's valence edge passes over one filled level for every 20 anions, which in oxides usually puts it 0.2 to 0.7 eV under the highest, and with nitrogen can put it further. Its conduction edge passes over up to as many empty levels that are spread over fewer than ten atoms.", "run_times": ["r²SCAN and HSE06 on the channel's crystal (4 atoms): 11 s on 16 vCPUs (Intel Xeon).", "melt, quench and vibrations of the glass with PET-MAD, 6 runs (116 atoms): 1,861 to 2,797 s each on 4 vCPUs (AMD EPYC).", "r²SCAN relaxation of the glass in the DFT code, 6 runs (116 atoms): 190 to 754 s each on 16 vCPUs (AMD EPYC, Intel Xeon).", "levels of the glass in the DFT code, once with HSE06 and twice with dielectric-dependent PBE0, 6 runs (116 atoms): 586 to 992 s each on 16 vCPUs (AMD EPYC, Intel Xeon).", "melt and quench of the insulator on the channel with PET-MAD, 10 runs (293 atoms): 662 to 1,706 s each on 16 vCPUs (AMD EPYC, Intel Xeon).", "r²SCAN relaxation of the stack in the DFT code, 10 runs (383 atoms): 480 to 2,943 s each on 16 vCPUs (AMD EPYC, Intel Xeon)."]}